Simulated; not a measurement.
{"formula": "Mo3S3I", "space_group": "R-3", "property": "plasma frequency and Fermi velocity", "method": {"name": "r²SCAN", "program": "The DFT code and BoltzTraP2 26.3.1", "known_error": "In our tests on 28 metals, its plasma frequencies missed the measured ones by 13% in the median and were mostly too high, most of all in the magnets Fe and FeSn, at 1.7 and 2.6 times the measured."}, "notes": ["BoltzTraP2 interpolated the bands from 342 irreducible k-points. The sums over the Fermi surface are at 300 K, without spin–orbit coupling. The plasma frequency is Drude's, unscreened. All electrons are taken to have one mean free path λ, which isn't calculated. Correlations that make electrons heavier are left out.", "These are the figures of the magnetic order that is given, and can change much with that order."], "caution": "The crystal's structure or ground state is in some doubt; see the notes after the results.", "structure": {"cell": {"a": 9.816, "c": 10.514}, "sites": [["Mo", "18f", 0.0107, 0.1652, 0.3975], ["S", "18f", 0.0341, 0.392, 0.2616], ["I", "6c", 0, 0, 0.1775]], "relaxed_in": "r²SCAN", "starting_structure": "a calculated one from the Materials Cloud three-dimensional crystals database, as copied in the data set Massive Atomic Diversity"}, "values": {"plasma_frequency_eV": 1.22, "rms_fermi_velocity_1e5_m_per_s": 1.45, "resistivity_times_mean_free_path_1e-16_ohm_m2": 51.6, "lowest_plasma_frequency_eV": 1.01, "highest_plasma_frequency_eV": 1.31, "resistivity_times_mean_free_path_along_best_axis_1e-16_ohm_m2": 46.1, "resistivity_times_mean_free_path_along_worst_axis_1e-16_ohm_m2": 67.9, "spin_polarisation_of_current_percent": -3}, "ground_state": {"method": "r²SCAN", "program": "dft", "energy_above_hull_meV_per_atom": 14, "magnetic_order": "ferromagnetic", "kind_of_order_is_decided_in_this_method": false}, "notes_on_the_results": {"notes": ["The plasma frequency is 1.31 eV in the ab plane and 1.01 along c, with a root mean square of 1.22.", "The resistivity times λ is 46.1 × 10⁻¹⁶ Ω m² in the ab plane and 67.9 along c, with a harmonic mean of 51.6.", "The mean plasma frequency is 0.85 eV for the majority spin and 0.88 eV for the minority spin, which add in squares. In these sums the two spins have 0.19 and 0.38 states per eV and atom, with root-mean-square velocities of 1.76 and 1.27 × 10⁵ m/s. With one relaxation time, the current's spin polarisation is 3%, in favour of the minority spin.", "The remaining notes are on the crystal's structure and ground state.", "The magnetic order is undecided, since the lowest states are too close to rank with confidence. DFT often gives a metal weak moments that the real one lacks, so this one's may not be real."]}, "run_times": {"this_property": ["r²SCAN single point with band energies, 5 runs (14 atoms, 320 k-points, spin-polarised): from 17 s (bands at 46 k-points) to 65 s (bands at 342 k-points) on 16 vCPUs (AMD EPYC), summing to 3.8 min.", "BoltzTraP2, band interpolation and Boltzmann transport, 3 runs (14 atoms, 9 bands): from 2 s (46 irreducible k-points) to 4 s (342 irreducible k-points) on 4 vCPUs (AMD EPYC), summing to 8 s.", "Together these used 62 vCPU-minutes."]}}